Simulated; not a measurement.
{"formula": "Li4P4O8N4H4·4H2O", "space_group": "P-1", "property": "orbital make-up of the electronic states", "method": {"name": "r²SCAN, with Löwdin's projections of the states", "program": "our DFT code", "known_error": "In our tests on 61 crystals, our DFT code and VASP agreed within 0.05 eV on a centre and 1 point on a share nine times in ten, but another choice of orbitals often changes a share by 10 to 60% of itself, and typically moves a centre by 0.1 eV, or by 0.3 for an early metal's d and 0.7 for a metal's p."}, "notes": ["Our DFT code projects the states on free atoms' orbitals, made orthogonal by Löwdin's method, and our own script averages over energy, so counts and shares are approximate.", "A shell's centre is the mean energy of the middle 80% of its filled states, over all its element's atoms, and its marks are the means around their 10% and 90% points. Its count includes its share of the bonds, so a formally empty shell has one too.", "What a shell has below the lowest energy that is counted, as in the 2s bands of N, O and F, is left out, so its count can be short.", "Energies are from the valence-band top, and states are counted down to −12 eV. A shell may have gaps between its marks, so its centre is a mean and needn't be a level. Weight in a distant band can pull a mark far out, and the centre too.", "The shares of the highest filled and the lowest empty state are means over any states that are degenerate with them. Those within 0.3 eV can differ, since a flatter band nearby can outweigh that state.", "The remaining notes are on the crystal's structure and ground state.", "The gap in r²SCAN is typically 20 to 30% too narrow, by our tests."], "caution": "Some of these results are doubtful; see the notes after them.", "values": {"filled_shells": {"P 3p": {"electrons_per_atom": 1.2, "centre_eV": -5.99, "lower_mark_eV": -8.8, "upper_mark_eV": -2.9}, "O 2p": {"electrons_per_atom": 5.1, "centre_eV": -3.29, "lower_mark_eV": -7.0, "upper_mark_eV": -1.4}, "N 2p": {"electrons_per_atom": 4.5, "centre_eV": -4.64, "lower_mark_eV": -9.2, "upper_mark_eV": -0.6}, "H 1s": {"electrons_per_atom": 0.4, "centre_eV": -7.25, "lower_mark_eV": -8.5, "upper_mark_eV": -4.4}}, "shares_within_0.3_eV_of_the_valence_band_top_percent": {"N 2p": 71, "O 2p": 28, "P 3p": 1, "the rest": 1}, "shares_within_0.3_eV_of_the_conduction_band_bottom_percent": {"H 1s": 24, "O 2p": 2, "N 2p": 1, "P 3p": 1, "the rest": 73}, "shares_of_the_highest_filled_state_percent": {"N 2p": 71, "O 2p": 27, "P 3p": 1, "the rest": 1}, "shares_of_the_lowest_empty_state_percent": {"H 1s": 23, "O 2p": 1, "P 3p": 1, "the rest": 75}}, "structure": {"cell": {"a": 4.86, "b": 8.482, "c": 8.788, "alpha": 101.76, "beta": 102.57, "gamma": 94.29}, "sites": [["Li", "2i", 0.1332, 0.1385, 0.501], ["Li", "2i", 0.1904, 0.4307, 0.0739], ["P", "2i", 0.3957, 0.7732, 0.0052], ["P", "2i", 0.4771, 0.9254, 0.7275], ["O", "2i", 0.1357, 0.334, 0.6641], ["O", "2i", 0.2108, 0.6174, 0.9874], ["O", "2i", 0.2469, 0.9707, 0.6056], ["O", "2i", 0.2886, 0.2317, 0.9572], ["O", "2i", 0.3334, 0.4894, 0.3058], ["O", "2i", 0.3161, 0.1795, 0.3363], ["N", "2i", 0.2979, 0.8329, 0.8335], ["N", "2i", 0.3188, 0.9112, 0.1499], ["H", "2i", 0.0268, 0.6047, 0.3354], ["H", "2i", 0.0832, 0.8253, 0.7908], ["H", "2i", 0.1076, 0.9045, 0.1467], ["H", "2i", 0.1773, 0.3035, 0.7676], ["H", "2i", 0.351, 0.384, 0.3354], ["H", "2i", 0.4744, 0.4531, 0.6682]], "relaxed_in": "r²SCAN", "starting_structure": "a calculated one from the Materials Project"}, "ground_state": {"method": "r²SCAN", "program": "our DFT code", "energy_above_hull_meV_per_atom": 64, "magnetic_order": "none"}, "notes_on_the_results": {"notes": ["The rest of the states lies in shells that aren't named, such as most elements' outer s, or in no orbital, as between the atoms. At the conduction-band bottom it is so large that the named shells are a poor description. Most metals' empty p shells aren't projected on, so their neighbours' counts and shares take in part of that weight."]}, "run_times": {"this_property": ["Our DFT code, r²SCAN single point with density of states (36 atoms, 54 k-points, 588-point k-mesh for the density of states): 65 s on 16 vCPUs (AMD EPYC)."]}}